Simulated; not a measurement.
{"formula": "Mn2Ge", "space_group": "P6_3/mmc", "property": "vacancy", "of": {"defect": "Mn vacancy", "site": ["Mn", "2c", "1/3", "2/3", 0.25], "charge": 0}, "method": {"name": "r²SCAN supercell, relaxed in a fixed cell", "program": "dft", "known_error": "In 25 pure metals the vacancy's energy was 0.3 eV from the measured one on average and up to 1.1 eV off; no alloy or metallic compound was checked, and of magnetic compounds only two oxides, whose O vacancies were 0.3 and 0.9 eV too high."}, "notes": ["It is in an antiferromagnetic supercell of 72 atoms that repeats every 10.2 Å.", "In the compound the chemical potential of Mn is at most its element's, and wherever it is lower, the vacancy costs less by as much.", "An element's sites are numbered in the order in which the structure lists them.", "The remaining notes are on the crystal's structure and ground state.", "A real form can lie above another if it is made at high pressure or temperature. DFT can also misrank two forms, as r²SCAN puts rutile above anatase, and hcp Co above bcc.", "A non-collinear magnetic order, of which none was calculated, may be lower.", "r²SCAN can give a metal moments that are too large, or that the real one lacks, and can choose the wrong order.", "r²SCAN's large moments on Mn made several metals' volumes over 5% too large in our tests."], "caution": "The crystal's structure or ground state is in some doubt; see the notes after the results.", "structure": {"cell": {"a": 4.326, "c": 5.338}, "sites": [["Mn", "2a", 0, 0, 0], ["Mn", "2c", "1/3", "2/3", 0.25], ["Ge", "2d", "1/3", "2/3", 0.75]], "relaxed_in": "r²SCAN", "starting_structure": "a calculated one from the Materials Project"}, "values": {"formation_energy_with_its_atom_put_in_its_element_eV": 0.36, "the_same_with_no_atom_moved_eV": 0.63, "element_as": "antiferromagnetic δ-Mn (space group Im-3m, lower in r²SCAN than its usual form)", "change_of_net_moment_muB": 4.2}, "ground_state": {"method": "r²SCAN", "program": "dft", "energy_above_hull_meV_per_atom": 29, "magnetic_order": "antiferromagnetic"}, "notes_on_the_results": {"notes": ["Of the sites that DFT relaxed, the cheapest is Mn2.", "Relaxing moves the nearest atoms: 5 Ge by between 0.37 Å inwards and 0.04 Å outwards; 6 Mn by 0.03 Å inwards on average.", "A learned potential (PET-OMat) gave DFT its first guesses, and found no other low minimum by pushing the atoms around this vacancy. From the undistorted crystal, DFT reached the same energy. Also relaxed: another Mn2, 0.06 eV higher (its largest move is Ge's 0.26 Å); Mn1, 0.28 eV higher (its largest move is Mn's 0.12 Å). Part of that comparison is only on the relaxation's coarser k-points.", "The remaining notes are on the crystal's structure and ground state.", "Another structure of this formula, one built by analogy with a form of Ni₂Ge, in space group Pnma, lies 15 meV per atom below the crystal.", "In its magnetic order, a distortion strains the crystal by up to 0.6% and shifts atoms by up to 0.03 Å, which is averaged out in the structure that is given."]}, "run_times": {"this_property": ["The learned potential PET-OMat, relaxations of a supercell with a vacancy (71 atoms, 3 defect positions): 34 s on 16 vCPUs (Intel Xeon).", "r²SCAN relaxation in a fixed cell, 5 runs (18 k-points, spin-polarised): from 3.4 min (72 atoms, 5 steps) to 4.5 min (71 atoms, 5 steps) on 16 vCPUs (AMD EPYC), summing to 20 min.", "r²SCAN single point, 7 runs (spin-polarised): from 16 s (12 atoms, 108 k-points) to 11 min (71 atoms, 180 k-points) on 16 vCPUs (AMD EPYC), summing to 30 min.", "Together these used 13 vCPU-hours.", "Its runs, timed or not, include those on the perfect crystal, but not any shared ones behind its element's energy."]}}